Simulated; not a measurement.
{"formula": "Li4TcO4", "space_group": "P-1", "property": "relaxed structure and formation energy", "method": {"name": "r²SCAN", "program": "dft", "known_error": "On oxides and halides in our tests, it missed measured formation enthalpies by 0.07 eV per atom and volumes by 1% on average. Its competing phases and elements may have used any of our builds. Put on one zero, their energies agreed within 0.13 meV per atom in nine of ten, but about one magnetic run in fifty ended in another state."}, "notes": ["A learned potential took the relaxation's first steps, and DFT finished it. No distortion of lower symmetry was looked for, except any that an order of spins or orbitals brings, so the crystal may be unstable against one.", "The hull is built from a list of measured and predicted phases of these elements, in the same method. Most of those were relaxed by a learned potential and then loosely by DFT, which in a few left the potential's cell as it was.", "In our tests the cohesive energies of 22 transition metals missed by 0.4 eV per atom on average, and a compound carries its elements' errors in proportion.", "The density takes Tc's mass number as 98.", "A label such as Li1 counts that element's sites, in the structure's order.", "The formation energy is relative to bcc Li, hcp Tc and O₂ molecules.", "Our list of phases has no other structure of this formula, so none was compared.", "Technetium has no stable isotope, so this crystal is radioactive.", "Its gap is called direct or indirect in the zone of the magnetic cell, which is twice as large as the crystal's primitive cell and folds its bands.", "r²SCAN can choose the wrong magnetic order, or give one to a crystal that really has none."], "caution": "Some of these results are doubtful; see the notes after them.", "values": {"formation_energy_eV_per_atom": -1.983, "energy_above_hull_meV_per_atom": 22, "cohesive_energy_eV_per_atom": 4.64, "band_gap_eV": 1.82, "gap_is_direct": false, "least_direct_gap_eV": 1.84, "density_g_per_cm3": 3.67, "volume_Å3_per_atom": 9.55, "magnetic_order": "antiferromagnetic", "kind_of_order_is_decided_in_this_method": true, "net_moment_μB_per_formula_unit": 0.0, "dimensions_of_bonding": 3, "is_polar": false, "nearest_neighbours_Å": {"Li–O": 1.88, "Tc–O": 1.99}, "neighbours": {"Li1": "5 O at 1.99 to 2.12 Å [LiO₅ square pyramid]", "Li2": "5 O (4 at 1.98 to 2.03 and 1 at 2.34 Å) [LiO₅ square pyramid]", "Li3 and Li4": "4 O at 1.88 to 1.99 Å [LiO₄, with angles of 94 to 152°]", "Tc": "6 O at 1.99 to 2.08 Å and 1 Tc at 2.57 Å [TcO₆ octahedron, angles 82 to 102°]", "O1": "4 Li at 1.99 to 2.12 Å and 2 Tc at 2.03 Å", "O2": "4 Li at 1.94 to 2.34 Å and 2 Tc at 2.08 Å", "O3 and O4": "5 Li at 1.88 to 2.00 Å and 1 Tc at 1.99 to 2.02 Å"}, "shortest_distances_of_other_pairs_Å": {"Li–Li": 2.31, "Li–Tc": 2.71}, "lowest_mixture_of_other_formulas": [{"formula": "Li2TcO3", "space_group": "C2/m", "share_of_atoms": 0.667, "formation_energy_eV_per_atom": -2.017, "structure_is_from": "our own calculations"}, {"formula": "Li2O", "space_group": "Fm-3m", "share_of_atoms": 0.333, "formation_energy_eV_per_atom": -1.982, "structure_is_from": "the Materials Project"}], "energy_above_that_mixture_meV_per_atom": 22}, "structure": {"cell": {"a": 5.249, "b": 5.707, "c": 6.243, "alpha": 76.81, "beta": 77.63, "gamma": 72.87}, "sites": [["Li", "2i", 0.0879, 0.1583, 0.3102], ["Li", "2i", 0.1096, 0.6514, 0.3167], ["Li", "2i", 0.3872, 0.931, 0.8976], ["Li", "2i", 0.3957, 0.4319, 0.8835], ["Tc", "2i", 0.4985, 0.2254, 0.4997], ["O", "2i", 0.2028, 0.0461, 0.6314], ["O", "2i", 0.2419, 0.5431, 0.6103], ["O", "2i", 0.3615, 0.3555, 0.2058], ["O", "2i", 0.3664, 0.8647, 0.2093]], "relaxed_in": "r²SCAN", "before_relaxation": {"source": "a calculated one from the Alexandria database", "space_group": "C2/m", "cell": {"a": 10.163, "b": 2.906, "c": 7.331, "beta": 124.04}, "sites": [["Li", "4i", 0.2056, 0, 0.8164], ["Li", "4i", 0.36, 0, 0.6104], ["Tc", "2a", 0, 0, 0], ["O", "4i", 0.2141, 0, 0.2919], ["O", "4i", 0.4208, 0, 0.1228]]}}, "notes_on_the_results": {"notes": ["The crystal's relaxation began in space group C2/m with 9 atoms in the primitive cell, and didn't keep that symmetry.", "Through their 5 O, Li1 and Li2 each share edges with 5 Li and 3 Tc, and corners with 7 Li (Li–O–Li 102 to 179°) and 2 Tc. Through their 4 O, Li3 and Li4 each share edges with 3 Li and 2 Tc, and corners with 9 Li (Li–O–Li 96 to 179°) and 1 Tc. Through its 6 O, Tc shares edges with 10 Li and 2 Tc, and corners with 6 Li.", "Without a U, the gap in r²SCAN of a compound with moments on an open d shell can be several times too narrow."]}, "run_times": {"relaxation_and_ground_state": ["The learned potential PET-MAD, first guess at the structure, which DFT may not use (9 atoms): 12 s on 4 vCPUs (AMD EPYC).", "r²SCAN single point, 9 runs (9 atoms): from 5 s (200 k-points, light settings) to 17 s (240 k-points, spin-polarised, light settings) on 4 vCPUs (Intel Xeon), summing to 1.7 min.", "r²SCAN single point, 24 runs (spin-polarised): from 3 s (18 atoms, 120 k-points, light settings) to 43 s (36 atoms, 192 k-points, light settings) on 16 vCPUs, summing to 4.6 min.", "r²SCAN relaxation, 5 runs (spin-polarised): from 7 s (9 atoms, 200 k-points, 2 steps) to 22 s (9 atoms, 450 k-points, 12 steps) on 16 vCPUs, summing to 73 s.", "r²SCAN single point with band energies, 2 runs (36 atoms, 120 k-points, spin-polarised): 23 s (bands at 67 k-points) and 73 s (bands at 132 k-points) on 16 vCPUs.", "Together these used 2.1 vCPU-hours."]}}